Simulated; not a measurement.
{"material": "amorphous Si₈₂B₁₈ oxide", "family": "silicate glasses and oxynitrides", "design": {"base": "Si", "second": "B", "second_percent": 18, "third": null, "third_percent": 0, "fourth": null, "fourth_percent": 0, "nitrogen": 0}, "nominal_atomic_percent": {"B": 6.19, "O": 65.64, "Si": 28.18}, "method": "One cell of this glass, which learned potentials quenched from the melt and DFT then relaxed. One cell's values scatter about the glass's. Springs kept the hot anions from pairing. So fast a quench leaves more disorder than a real glass has, and the composition may really crystallise or unmix. VASP then calculated the cells in r²SCAN+rVV10 at one k-point, without spin. A cell counts as relaxed if no force is over 0.15 eV/Å. A learned potential proposes how the ions follow a strain or a field, and directions in which it slides are pinned. That can leave one cell's modulus a fifth too high. The moduli are Voigt's averages, an upper bound. Neighbours are counted within 1.32 times the cation's usual distance to its three nearest anions, and their means are over the cations. The mean bond length averages each kind of bond's median. The formation energy is from the elements' crystals and molecules, whose runs had their own cutoff and k-meshes, with no correction. The electrons' responses are plain r²SCAN's. The spectrum is of independent electrons on a finer mesh, with the empty bands raised by HSE06's shift. Tauc's line is fitted where α is 30,000 to 200,000 per cm, and no gap is given where it ends well below the cells' lowest transitions. The index is at 633 nm, from ε∞ in a finite field, with that spectrum's dispersion.", "check_against_measurements": {"summary": "Against measurements on dense films and bulk glasses of oxides and oxynitrides, this method's mean error, and its root-mean-square error in a change, were: density 1% low and 5% (45 cases); Young's modulus 18% low and 21% (29 cases); index 1% high and 3% (34 cases); dielectric constant κ 3% low and 37% (76 cases); Tauc gap 13% low and 23% (31 cases, and 1 with no value). Over amorphous materials of all sorts, they were 1% high and 2% for 50 bond lengths, and 1% high and 13% for 53 coordination numbers. No formation energy or thermal conductivity was compared.", "properties": {"density": {"bar": "met", "least_change_taken_as_resolved": "12%"}, "Young's modulus": {"bar": "missed, with an error in a change of 21% (23% among films), against a bar of 11% and 64% for predicting no change", "least_change_taken_as_resolved": "26%"}, "refractive index": {"bar": "missed, with an error in a change of 4.1% among films, against a bar of 3.5% and 19% for predicting no change", "least_change_taken_as_resolved": "7%"}, "dielectric constant κ": {"bar": "missed, with an error in a change of 37% (45% among films), against a bar of 15% and 90% for predicting no change", "least_change_taken_as_resolved": "57%"}, "Tauc gap": {"bar": "missed, with an error in a change of 23%, against a bar of 9% and 39% for predicting no change", "least_change_taken_as_resolved": "26%"}, "mean bond length": {"bar": "missed, with an error in a change of 2.7% among films, against a bar of 2% and 22% for predicting no change", "least_change_taken_as_resolved": "4%"}, "mean coordination number": {"bar": "missed, with an error in a change of 13% (15% among films), against a bar of 10% and 69% for predicting no change", "least_change_taken_as_resolved": "17%"}}}, "atoms_in_the_cell": {"B": 6, "O": 65, "Si": 28}, "density_g_per_cm3": 2.073, "youngs_modulus_gpa": 55.376, "mean_coordination": 3.824, "mean_bond_length_angstrom": 1.586, "formation_energy_ev_per_atom": -2.894, "static_dielectric_constant": 3.483, "refractive_index": 1.439, "tauc_gap_ev": 8.433, "bulk_modulus_gpa": 33.809, "shear_modulus_gpa": 22.565, "electronic_dielectric_constant": 2.051, "hse06_gap_between_levels_at_gamma_ev": 7.403, "failures": [], "structure_from_the_learned_potential": {"cubic_cell_side_angstrom": 11.474, "positions_angstrom": {"B": [[5.338, 2.755, 8.289], [11.075, 2.071, 6.446], [10.959, 1.344, 2.26], [7.602, 1.647, 3.223], [5.279, 4.818, 4.734], [1.818, 10.323, 3.999]], "O": [[7.659, 9.447, 4.909], [4.37, 3.569, 7.82], [4.347, 5.47, 0.747], [9.592, 10.941, 5.769], [0.515, 8.188, 7.007], [9.89, 8.082, 5.011], [7.673, 6.93, 5.694], [5.934, 4.987, 3.562], [0.538, 7.367, 2.974], [10.581, 8.607, 10.687], [1.96, 2.419, 3.967], [7.647, 5.214, 1.714], [2.379, 9.537, 2.991], [5.338, 0.759, 0.218], [4.787, 5.914, 5.41], [8.384, 8.867, 7.344], [4.053, 10.11, 10.622], [5.842, 3.185, 1.489], [2.626, 8.723, 8.781], [7.592, 2.186, 11.319], [4.223, 7.564, 10.676], [5.029, 3.557, 5.207], [1.84, 8.682, 11.212], [1.104, 6.608, 9.038], [2.405, 11.356, 4.628], [8.991, 7.385, 1.001], [1.699, 1.438, 11.4], [6.248, 7.331, 1.034], [10.951, 1.777, 10.055], [0.5, 9.887, 4.15], [6.067, 11.277, 9.326], [8.002, 1.574, 8.796], [2.709, 4.455, 6.072], [3.255, 1.829, 6.124], [2.841, 6.934, 6.982], [0.1, 9.433, 1.476], [11.429, 4.341, 9.618], [7.05, 0.995, 2.158], [0.376, 10.811, 10.634], [8.202, 4.206, 9.608], [10.534, 0.755, 3.421], [0.698, 1.334, 6.074], [3.728, 0.999, 9.647], [3.558, 3.234, 10.979], [7.822, 7.486, 3.177], [7.289, 11.171, 6.976], [7.301, 6.338, 8.117], [2.498, 6.457, 4.374], [0.118, 6.193, 5.375], [9.971, 2.058, 5.66], [6.253, 5.834, 10.418], [1.99, 5.275, 11.126], [2.524, 3.82, 1.822], [5.746, 1.703, 7.512], [11.024, 2.779, 7.596], [1.782, 2.579, 9.044], [8.077, 0.903, 4.248], [0.69, 4.743, 3.365], [0.111, 2.559, 2.19], [11.098, 6.212, 11.309], [9.808, 6.719, 7.258], [8.813, 6.714, 10.045], [7.718, 3.019, 3.256], [10.795, 0.705, 1.064], [5.935, 3.022, 9.484]], "Si": [[4.818, 0.02, 10.336], [3.118, 4.458, 0.462], [6.408, 1.769, 0.884], [8.276, 7.974, 4.611], [5.25, 6.579, 11.451], [7.512, 2.755, 9.81], [1.343, 3.377, 2.83], [3.838, 3.308, 6.308], [9.597, 0.759, 4.761], [7.625, 5.732, 9.582], [0.953, 6.182, 3.996], [0.692, 5.62, 10.252], [8.26, 7.223, 7.178], [0.192, 0.845, 11.173], [0.184, 2.861, 9.06], [3.199, 8.772, 10.314], [6.81, 0.649, 8.147], [6.76, 4.098, 2.495], [7.649, 6.848, 1.722], [1.744, 7.628, 7.95], [9.863, 7.23, 11.138], [2.704, 2.068, 10.275], [3.202, 5.981, 5.75], [10.829, 7.365, 6.174], [0.82, 8.941, 2.818], [8.262, 10.114, 6.266], [0.371, 9.372, 11.354], [2.04, 1.355, 5.184]]}}, "structure_relaxed_by_dft": {"cubic_cell_side_angstrom": 11.485, "positions_angstrom": {"B": [[5.346, 2.755, 8.308], [11.075, 2.077, 6.445], [10.976, 1.354, 2.264], [7.596, 1.642, 3.225], [5.287, 4.823, 4.75], [1.821, 10.346, 3.986]], "O": [[7.672, 9.451, 4.918], [4.371, 3.568, 7.841], [4.355, 5.474, 0.736], [9.606, 10.945, 5.769], [0.519, 8.187, 7.019], [9.908, 8.085, 5.018], [7.693, 6.929, 5.691], [5.932, 4.987, 3.568], [0.556, 7.374, 2.973], [10.591, 8.611, 10.691], [1.991, 2.437, 3.977], [7.648, 5.221, 1.718], [2.369, 9.563, 2.958], [5.332, 0.774, 0.208], [4.798, 5.92, 5.432], [8.392, 8.864, 7.347], [4.042, 10.129, 10.639], [5.835, 3.194, 1.493], [2.624, 8.734, 8.8], [7.598, 2.195, 11.346], [4.226, 7.579, 10.689], [5.03, 3.559, 5.224], [1.838, 8.692, 11.235], [1.104, 6.621, 9.064], [2.4, 11.383, 4.614], [8.995, 7.389, 0.996], [1.703, 1.437, 11.397], [6.252, 7.339, 1.036], [10.961, 1.78, 10.059], [0.499, 9.892, 4.15], [6.066, 11.285, 9.335], [8.009, 1.575, 8.82], [2.716, 4.461, 6.081], [3.25, 1.829, 6.149], [2.841, 6.928, 7.011], [0.081, 9.442, 1.476], [11.444, 4.348, 9.625], [7.041, 0.993, 2.158], [0.377, 10.82, 10.646], [8.209, 4.21, 9.625], [10.535, 0.77, 3.422], [0.69, 1.355, 6.051], [3.733, 1.006, 9.642], [3.561, 3.241, 10.971], [7.838, 7.492, 3.179], [7.319, 11.181, 6.997], [7.313, 6.332, 8.119], [2.509, 6.476, 4.396], [0.123, 6.195, 5.373], [9.96, 2.05, 5.671], [6.265, 5.854, 10.426], [1.983, 5.274, 11.15], [2.55, 3.811, 1.818], [5.755, 1.701, 7.528], [11.036, 2.784, 7.598], [1.777, 2.578, 9.043], [8.079, 0.899, 4.249], [0.722, 4.754, 3.358], [0.132, 2.562, 2.204], [11.103, 6.215, 11.326], [9.822, 6.714, 7.26], [8.826, 6.721, 10.046], [7.712, 3.018, 3.259], [10.816, 0.721, 1.061], [5.943, 3.017, 9.505]], "Si": [[4.815, 0.024, 10.343], [3.128, 4.459, 0.454], [6.402, 1.775, 0.888], [8.292, 7.98, 4.611], [5.255, 6.591, 11.46], [7.523, 2.759, 9.835], [1.368, 3.382, 2.831], [3.84, 3.308, 6.326], [9.598, 0.753, 4.761], [7.635, 5.739, 9.589], [0.969, 6.191, 4.0], [0.691, 5.625, 10.27], [8.271, 7.217, 7.181], [0.193, 0.846, 11.177], [0.178, 2.868, 9.062], [3.197, 8.784, 10.334], [6.823, 0.647, 8.163], [6.761, 4.103, 2.499], [7.655, 6.857, 1.724], [1.745, 7.634, 7.971], [9.869, 7.234, 11.146], [2.706, 2.073, 10.269], [3.213, 5.99, 5.77], [10.847, 7.364, 6.18], [0.816, 8.952, 2.813], [8.278, 10.119, 6.276], [0.364, 9.379, 11.365], [2.046, 1.366, 5.187]]}}, "run_times": ["melt and quench on the learned potential PET-MAD-S 1.6 (with VASP's single points, to correct its pressure), 5 runs (99 atoms): 2,491 to 6,543 s each on 4 vCPUs (AMD EPYC, Intel Xeon).", "r²SCAN+rVV10 relaxation in VASP, 6 runs (99 atoms): 210 to 739 s each on 16 vCPUs (AMD EPYC, Intel Xeon).", "r²SCAN response to a field in VASP, 4 runs (99 atoms): 627 to 1,470 s each on 16 vCPUs (AMD EPYC, Intel Xeon).", "r²SCAN+rVV10 force constants in VASP, 4 runs (99 atoms): 400 to 827 s each on 16 vCPUs (AMD EPYC, Intel Xeon).", "r²SCAN+rVV10 elastic constants in VASP, 6 runs (99 atoms): 630 to 1,231 s each on 16 vCPUs (AMD EPYC, Intel Xeon).", "HSE06 levels in VASP, 4 runs (99 atoms): 102 to 147 s each on 16 vCPUs (AMD EPYC).", "r²SCAN optical spectrum in VASP, 4 runs (99 atoms): 371 to 588 s each on 16 vCPUs (AMD EPYC).", "r²SCAN response to a field in VASP (again, by damped steps, as the Born charges had missed their sum rule) (99 atoms): 1,239 s on 16 vCPUs (AMD EPYC).", "melt and quench on the learned potential PET-MAD-S 1.6 (99 atoms): 2,955 s on 4 vCPUs (Intel Xeon)."]}